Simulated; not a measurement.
{"formula": "Mg5Au2In4", "space_group": "Pbam", "property": "Mössbauer parameters", "of": {"nucleus": "197Au"}, "method": {"name": "r²SCAN", "program": "dft", "known_error": "Those of linear gold(I) were 11 to 38% too small, and those of square-planar gold(III) up to 1.9 mm/s off, most of all where the measured one is near zero."}, "notes": ["Spin–orbit coupling is left out, which can move the gradients at and beside Au and In. In our tests it moved some heavy elements' by next to nothing, and Bi's in Bi₂Se₃ by over half.", "Where the asymmetry is near 1, the signs and Vzz's axis say little.", "The line was fitted to shifts from −1.47 to +2.45 mm/s, so one outside that range may be further off."], "values": {"sites": {"Au": {"isomer_shift_mm_per_s": null, "quadrupole_splitting_mm_per_s": -1.25, "Vzz_1e21_V_per_m2": -10.4, "asymmetry": 0.94, "Vzz_axis": "at 47° to its shortest bond (to Mg)"}}}, "structure": {"cell": {"a": 7.613, "b": 17.37, "c": 3.51}, "sites": [["Mg", "2a", 0, 0, 0], ["Mg", "4g", 0.1294, 0.419, 0], ["Mg", "4g", 0.2519, 0.2208, 0], ["Au", "4h", 0.0372, 0.3044, 0.5], ["In", "4h", 0.0707, 0.8536, 0.5], ["In", "4h", 0.1997, 0.5633, 0.5]], "relaxed_in": "r²SCAN", "starting_structure": "a guess, made by putting other elements into another crystal's structure, and relaxing or resizing it with learned potentials"}, "ground_state": {"method": "r²SCAN", "program": "dft", "energy_above_hull_meV_per_atom": 3, "magnetic_order": "none"}, "notes_on_the_results": {"notes": ["The parameters are for atoms at rest. Velocities are for the γ ray of 77.3 keV. The splitting has the sign of eQVzz, for the ground level's tabulated quadrupole moment Q of +547 mb (Stone, IAEA, INDC(NDS)-0833, 2021).", "At Au the isomer shift comes out as +5.00 mm/s.", "By Löwdin's projections in the DFT code, Au's d orbitals hold 9.76 electrons, and dxy + dx²−y² − (dxz + dyz)/2 − dz² is +0.03, with z along the axis of Vzz. These counts move charge from anions to cations, so they compare only between sites with like neighbours, and to about 0.03 electron. A positive imbalance makes Vzz more positive, but uneven p orbitals, which aren't counted, often outweigh it.", "The isomer shift is against a source in Pt, from the density at the nucleus by a straight line that is fitted to the measured shifts of 12 sites. It misses those by nearly a fifth of their range, so the shift isn't given as a value."]}, "run_times": {"this_property": ["r²SCAN single point with electric field gradients (22 atoms, 420 k-points): 3.7 min on 4 vCPUs (Intel Xeon).", "r²SCAN single point with electric field gradients on a coarser k-mesh as a check (22 atoms, 200 k-points): 92 s on 4 vCPUs (Intel Xeon).", "r²SCAN single point (22 atoms, 200 k-points): 68 s on 16 vCPUs (Intel Xeon).", "Together these used 39 vCPU-minutes."]}}